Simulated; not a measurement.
{"formula": "K2Zn2Be3F12", "space_group": "P2_13", "property": "relaxed structure and formation energy", "method": {"name": "r²SCAN", "program": "dft", "known_error": "On oxides and halides in our tests, it missed measured formation enthalpies by 0.07 eV per atom and volumes by 1% on average. Its competing phases and elements may have used any of our builds. Put on one zero, their energies agreed within 0.13 meV per atom in nine of ten, but about one magnetic run in fifty ended in another state."}, "notes": ["The hull is built from a list of measured and predicted phases of these elements, in the same method. Most of those were relaxed by a learned potential and then loosely by DFT, which in a few left the potential's cell as it was.", "A label such as K1 counts that element's sites, in the structure's order.", "The formation energy is relative to bcc K, hcp Zn, hcp Be and F₂ molecules.", "Our list of phases has no other structure of this formula, so none was compared.", "The gap of a halide in r²SCAN is typically 25 to 35% too narrow, by our tests."], "structure": {"cell": {"a": 9.919}, "sites": [["K", "4a", 0.0629, 0.0629, 0.0629], ["K", "4a", 0.2969, 0.2969, 0.2969], ["Zn", "4a", 0.5838, 0.5838, 0.5838], ["Zn", "4a", 0.8483, 0.8483, 0.8483], ["Be", "12b", 0.0378, 0.7288, 0.1274], ["F", "12b", 0.0068, 0.5805, 0.1557], ["F", "12b", 0.0122, 0.8068, 0.26], ["F", "12b", 0.0237, 0.9414, 0.796], ["F", "12b", 0.0758, 0.184, 0.7447]], "relaxed_in": "r²SCAN", "before_relaxation": {"source": "a measured one from the Crystallography Open Database", "space_group": "P2_13", "cell": {"a": 9.932}, "sites": [["K", "4a", 0.075, 0.075, 0.075], ["K", "4a", 0.291, 0.291, 0.291], ["Zn", "4a", 0.583, 0.583, 0.583], ["Zn", "4a", 0.845, 0.845, 0.845], ["Be", "12b", 0.033, 0.732, 0.125], ["F", "12b", 0.01, 0.578, 0.149], ["F", "12b", 0.016, 0.801, 0.265], ["F", "12b", 0.021, 0.943, 0.787], ["F", "12b", 0.073, 0.173, 0.742]]}}, "values": {"formation_energy_eV_per_atom": -3.152, "energy_above_hull_meV_per_atom": 10, "cohesive_energy_eV_per_atom": 4.55, "band_gap_eV": 6.47, "gap_is_direct": false, "least_direct_gap_eV": 6.54, "density_g_per_cm3": 3.16, "volume_Å3_per_atom": 12.84, "magnetic_order": "none", "dimensions_of_bonding": 3, "is_polar": false, "nearest_neighbours_Å": {"Be–F": 1.53, "Zn–F": 1.99, "K–F": 2.8}, "neighbours": {"K1": "15 F at 2.88 to 3.38 Å and 3 Be at 3.38 Å", "K2": "9 F (3 at 2.80, 3 at 2.96 and 3 at 3.12 Å) [3 more F at 3.56 Å]", "Zn1 and Zn2": "6 F at 1.99 to 2.04 Å [ZnF₆ octahedron, angles 82 to 96°]", "Be": "4 F (1 at 1.53 and 3 at 1.55 Å) [BeF₄ tetrahedron, angles 104 to 114°]", "F1": "1 Be at 1.53 Å, 1 Zn at 1.99 Å and 1 K at 2.88 Å", "F2": "1 Be at 1.55 Å, 1 Zn at 2.02 Å and 3 K (1 at 3.08, 1 at 3.12 and 1 at 3.25 Å)", "F3": "1 Be at 1.55 Å, 1 Zn at 2.04 Å and 2 K at 2.94 and 2.96 Å", "F4": "1 Be at 1.55 Å, 1 Zn at 2.02 Å and 2 K at 2.80 and 3.38 Å"}, "shortest_distances_of_other_pairs_Å": {"Zn–Be": 3.18, "K–Zn": 3.69}, "lowest_mixture_of_other_formulas": [{"formula": "KZnBe3F9", "space_group": "P-6c2", "share_of_atoms": 0.737, "formation_energy_eV_per_atom": -3.279, "structure_is_from": "the Materials Project"}, {"formula": "KZnF3", "space_group": "Pm-3m", "share_of_atoms": 0.263, "formation_energy_eV_per_atom": -2.836, "structure_is_from": "the Materials Project"}], "energy_above_that_mixture_meV_per_atom": 10}, "measured": ["Measured at an unlisted temperature: a = 9.932 Å (Materials Research Bulletin 4, 601, 1969; COD 1528264). The relaxed volume is 0.4% smaller. In the measured cell, the relaxed fractional coordinates put every atom within 0.21 Å of its measured place.", "Measured: volume 12.89 Å³/atom (diffraction)."], "notes_on_the_results": {"notes": ["DFT reaches this structure both by itself and after a learned potential has taken the relaxation's first steps. No distortion of lower symmetry was looked for, except any that an order of spins or orbitals brings, so the crystal may be unstable against one.", "Through its 6 F, each Zn shares corners with 6 Be. Through its 4 F, Be shares corners with 4 Zn. That count leaves out K.", "The relaxed crystal is itself among the listed phases, one from the Materials Project, and the Materials Project or the COD lists a sample in its space group.", "No moments survive from a start with parallel spins.", "The band gap is indirect, from X to Γ. The least direct gap lies at a point near k = (0.05, 0.03, 0.05). Here k is in the reciprocal axes of the conventional cell."]}, "run_times": {"relaxation_and_ground_state": ["The learned potential PET-MAD, first guess at the structure, which DFT may not use (76 atoms): 19 s on 4 vCPUs (AMD EPYC).", "r²SCAN single point, 3 runs (76 atoms): from 20 s (54 k-points) to 27 s (3×3×3 k-mesh, spin-polarised) on 16 vCPUs (AMD EPYC), summing to 68 s.", "r²SCAN relaxation, 2 runs (76 atoms, 5 steps): 15 s (2×2×2 k-mesh) and 23 s (3×3×3 k-mesh) on 16 vCPUs (AMD EPYC).", "r²SCAN single point with band energies, 3 runs (76 atoms, 3×3×3 k-mesh): from 28 s (bands at 13 k-points) to 52 s (bands at 15 k-points) on 16 vCPUs (AMD EPYC), summing to 2.0 min.", "Together these used 62 vCPU-minutes."]}}